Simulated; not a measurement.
{"formula": "Cu2SiS3", "space_group": "Imm2", "property": "second-order optical susceptibility", "method": {"name": "r²SCAN perturbation theory to third order, for the electrons at low frequency with the ions held", "program": "The DFT code, with our own scripts for the figures over directions", "known_error": "The error of these figures isn't known, since our tests against measurement counted no such run."}, "notes": ["The response has local fields but no excitons, and keeps r²SCAN's own gap, which is about 0.4 eV on its k-mesh, though a mesh can miss the band edges.", "Copper's filled 3d levels lie too high in r²SCAN, which often makes the gap far too narrow, so the electrons' response may be several times too large.", "The remaining notes are on the crystal's structure and ground state.", "r²SCAN puts Cu's and Ag's filled d levels too high, so such a compound's gap is typically 0.6 to 1.1 eV too narrow, and can close."], "caution": "Some of these results are doubtful; see the notes after them.", "structure": {"cell": {"a": 3.634, "b": 10.918, "c": 5.274}, "sites": [["Cu", "4d", 0, 0.3368, 0], ["Si", "2a", 0, 0, 0.032], ["S", "2b", 0, 0.5, 0.2756], ["S", "4d", 0, 0.1629, 0.242]], "relaxed_in": "r²SCAN", "starting_structure": "a calculated one from the Open Quantum Materials Database"}, "values": {"powder_d_pm_per_V": null, "largest_d_with_pump_and_harmonic_polarised_alike_pm_per_V": null}, "ground_state": {"method": "r²SCAN", "program": "dft", "energy_above_hull_meV_per_atom": 17, "magnetic_order": "none"}, "notes_on_the_results": {"notes": ["This run failed a check, so its figures are only in these notes, as calculated, and aren't given as values. In r²SCAN the least direct gap is only 0.45 eV, under our limit of 0.7 eV, below which a response of third order depends strongly on the gap, and may not be converged.", "d = χ⁽²⁾/2 in pm/V, with x, y and z along a, b and c: d₃₁ = +239, d₃₂ = +127, d₃₃ = +105, and symmetry gives the rest.", "Kurtz and Perry's root mean square over orientations, as for a powder, is 203 pm/V. With the pump and its harmonic polarised alike, d reaches 299 pm/V, at θ = 51° from z and φ = 0° from x.", "The electrons' refractive index at low frequency is 2.914 for light polarised along a, 2.883 along b and 2.882 along c. Miller's ratio, the powder's d over the cube of the mean susceptibility of 7.37, is 0.508 pm/V. The run bounds its own numerical error at 1.97 pm/V in an entry of d.", "The remaining notes are on the crystal's structure and ground state.", "Another structure of this formula, one from the Materials Project in space group Cc, lies 11 meV per atom below the crystal."]}, "run_times": {"this_property": ["r²SCAN DFPT Raman tensors and χ⁽²⁾ with their ground state (6 atoms, 7×7×7 k-mesh, 11×11×11 k-mesh for the density and further k-points of its own for the field's response): 6.7 min on 16 vCPUs (Intel Xeon)."]}}